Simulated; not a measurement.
{"formula": "RbTl2CdF5", "space_group": "Immm", "property": "effective masses", "method": {"name": "r²SCAN without spin–orbit coupling or phonons, as the bare bands' conductivity masses, averaged over each edge's carriers at 300 K", "program": "The DFT code and BoltzTraP2 26.3.1", "known_error": "In our tests against HSE06 with spin–orbit coupling, r²SCAN's mean masses were 8% off for the electrons of 12 semiconductors and 13% off for the holes of nine, which were mostly too light."}, "notes": ["A carrier's mass is the harmonic mean over directions.", "The distance to the next band is the least at one k-point, among the states within 0.1 eV of the edge.", "Spin–orbit coupling on its heavy atoms can change the masses markedly.", "Coordinates of k are in the reciprocal axes of the conventional cell.", "The remaining notes are on the crystal's structure and ground state.", "Without spin–orbit coupling, the gap in r²SCAN of a halide of Tl or Pb is typically about 10% too narrow.", "With spin–orbit coupling a gap in r²SCAN is usually too narrow, so it needn't be nearer the real one than the gap without."], "caution": "Some of these results are doubtful; see the notes after them.", "values": {"electron_mass_mₑ": 0.63, "electron_masses_by_direction_mₑ": {"along c": 0.51, "along a": 0.6, "along b": 0.91}, "electron_density_of_states_mass_mₑ": 0.91, "effective_density_of_conduction_states_at_300_K_per_cm3": 2.2e+19, "conduction_bottom_at": "zone-boundary point k = (0, 0, 1)", "distance_to_the_next_conduction_band_eV": 0.13, "hole_mass_mₑ": 1.5, "hole_masses_by_direction_mₑ": {"along c": 0.84, "along b": 1.6, "along a": 4.2}, "hole_density_of_states_mass_mₑ": 3.0, "effective_density_of_valence_states_at_300_K_per_cm3": 1.3e+20, "valence_top_at": "zone-boundary point k = (0.5, 0.5, 0)", "distance_to_the_next_valence_band_eV": 0.35}, "structure": {"cell": {"a": 4.347, "b": 6.292, "c": 13.065}, "sites": [["Rb", "2a", 0, 0, 0], ["Tl", "4j", 0.5, 0, 0.2824], ["Cd", "2c", 0.5, 0.5, 0], ["F", "2d", 0.5, 0, 0.5], ["F", "8l", 0, 0.2476, 0.3775]], "relaxed_in": "r²SCAN", "starting_structure": "a calculated one from the Alexandria database"}, "ground_state": {"method": "r²SCAN", "program": "dft", "energy_above_hull_meV_per_atom": 49, "magnetic_order": "none"}, "notes_on_the_results": {"notes": ["HSE06 puts the conduction bottom at zone-boundary point k = (0.5, 0.5, 0), so the electrons' masses may differ from these."]}, "run_times": {"this_property": ["r²SCAN single point with band energies, 2 runs (9 atoms, 48 k-points): 10 s (bands at 109 k-points) and 12 s (bands at 65 k-points) on 4 vCPUs (Intel Xeon).", "r²SCAN single point with band energies, 4 runs (9 atoms, 48 k-points): from 6 s to 12 s (both of those: bands at 320 k-points) on 16 vCPUs, summing to 37 s.", "BoltzTraP2, band interpolation and Boltzmann transport (9 atoms, 4 bands, 677 irreducible k-points): 25 s on 4 vCPUs (Intel Xeon).", "Together these used 13 vCPU-minutes."]}}